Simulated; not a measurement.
{"formula": "CsGdZnTe3", "space_group": "Cmcm", "property": "orbital make-up of the electronic states", "method": {"name": "r²SCAN+rVV10, with Löwdin's projections of the states", "program": "our DFT code", "known_error": "In our tests on 61 crystals, our DFT code and VASP agreed within 0.05 eV on a centre and 1 point on a share nine times in ten, but another choice of orbitals often changes a share by 10 to 60% of itself, and typically moves a centre by 0.1 eV, or by 0.3 for an early metal's d and 0.7 for a metal's p."}, "notes": ["Our DFT code projects the states on free atoms' orbitals, made orthogonal by Löwdin's method, and our own script averages over energy, so counts and shares are approximate.", "A shell's centre is the mean energy of the middle 80% of its filled states, over all its element's atoms, and its marks are the means around their 10% and 90% points. Its count includes its share of the bonds, so a formally empty shell has one too.", "In our tests against measurement (in arXiv:1505.05245 and arXiv:2007.11150), r²SCAN put the d states of Zn and Cd 1.6 to 3.2 eV too high.", "r²SCAN puts Gd's filled 4f states about 3 eV too high, and its empty ones too low.", "Energies are from the valence-band top, and states are counted down to −12 eV, or −17 for Cs 5p, Gd 5d, Zn 3d, Te 5s and Te 5p. A shell may have gaps between its marks, so its centre is a mean and needn't be a level. Weight in a distant band can pull a mark far out, and the centre too.", "The shares of the highest filled and the lowest empty state are means over any states that are degenerate with them. Those within 0.3 eV can differ, since a flatter band nearby can outweigh that state.", "The rest of the states lies in shells that aren't named, such as most elements' outer s, or in no orbital, as between the atoms. Most metals' empty p shells aren't projected on, so their neighbours' counts and shares take in part of that weight.", "The empty d shell of Cs isn't projected on, so the other atoms' shares take in part of that weight.", "The d shell of Gd is wide enough to take in part of the neighbours' states, so its weight in the filled states can be too high.", "These states are calculated without spin–orbit coupling, which would split Cs 5p, Gd 4f and Te 5p.", "The remaining notes are on the crystal's structure and ground state.", "The gap in r²SCAN+rVV10 is typically 20 to 30% too narrow, by our tests.", "With spin–orbit coupling a gap in r²SCAN+rVV10 is usually too narrow, so it needn't be nearer the real one than the gap without.", "r²SCAN+rVV10 can choose the wrong magnetic order, or give one to a crystal that really has none."], "caution": "The crystal's structure or ground state is in some doubt; see the notes after the results.", "values": {"filled_shells": {"Cs 5p": {"electrons_per_atom": 6.0, "centre_eV": -8.47, "lower_mark_eV": -8.7, "upper_mark_eV": -8.4}, "Gd 5d": {"electrons_per_atom": 1.9, "centre_eV": null, "lower_mark_eV": null, "upper_mark_eV": -1.2}, "Gd 4f": {"electrons_per_atom": 7.1, "centre_eV": -5.11, "lower_mark_eV": -5.2, "upper_mark_eV": -5.1}, "Zn 3d": {"electrons_per_atom": 10.0, "centre_eV": -6.88, "lower_mark_eV": -6.9, "upper_mark_eV": -6.8}, "Te 5s": {"electrons_per_atom": 1.8, "centre_eV": -10.51, "lower_mark_eV": -11.1, "upper_mark_eV": -8.3}, "Te 5p": {"electrons_per_atom": 4.8, "centre_eV": -1.81, "lower_mark_eV": -3.7, "upper_mark_eV": -0.7}}, "shares_within_0.3_eV_of_the_valence_band_top_percent": {"Te 5p": 91, "Gd 4f": 4, "Gd 5d": 2, "Zn 3d": 1, "the rest": 2}, "shares_within_0.3_eV_of_the_conduction_band_bottom_percent": {"Gd 4f": 91, "Gd 5d": 5, "Te 5p": 1, "the rest": 3}, "shares_of_the_highest_filled_state_percent": {"Te 5p": 93, "Gd 4f": 5, "Zn 3d": 1, "the rest": 1}, "shares_of_the_lowest_empty_state_percent": {"Gd 5d": 67, "Te 5p": 7, "the rest": 26}}, "structure": {"cell": {"a": 4.413, "b": 16.711, "c": 11.714}, "sites": [["Cs", "4c", 0, 0.2563, 0.25], ["Gd", "4a", 0, 0, 0], ["Zn", "4c", 0, 0.5403, 0.25], ["Te", "4c", 0, 0.9419, 0.25], ["Te", "8f", 0, 0.376, 0.5592]], "relaxed_in": "r²SCAN+rVV10", "starting_structure": "a measured one from the Crystallography Open Database"}, "ground_state": {"method": "r²SCAN+rVV10", "program": "our DFT code", "energy_above_hull_meV_per_atom": 0, "magnetic_order": "antiferromagnetic"}, "notes_on_the_results": {"notes": ["Part of Gd 5d lies far down, among the s bands, which pull its lower mark down to −9.5 eV, and can pull its centre too, which comes out at −2.76 eV, so neither is given as a value.", "The highest energy at which Cs 5p holds most of the states is −8.28 eV, and the next band begins 1.30 eV above that.", "The remaining notes are on the crystal's structure and ground state.", "The ground state's band edges weren't searched for again with spin–orbit coupling, so its gap with that may be too wide."]}, "run_times": {"this_property": ["Our DFT code, r²SCAN+rVV10 single point with density of states (24 atoms, 3×3×3 k-mesh, 245-point k-mesh for the density of states, spin-polarised): 3.7 min on 16 vCPUs (AMD EPYC)."]}}